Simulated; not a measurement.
{"film": "amorphous InGaZnO₄ of low density (5.53 g/cm³)", "defect": "one added H", "method": "Plane-wave PAW DFT in VASP 6.6.1, with the potentials In_d, Ga_d_GW, Zn, O and H, at 450 eV, in a periodic amorphous cell of about 72 metal atoms, made self-consistent at the one k-point (¼, ¼, ¼). Each run begins with a rough one in PBEsol, which in a charged cell gives a BRMIX warning, as it starts from neutral atoms. Every run is a single point at a structure that r²SCAN relaxed in our DFT code, in a cell that a learned potential had quenched. A defect's structure is a minimum from a search about one site. It needn't be the lowest there, nor its charge the stable one. The cell has one defect for about 100 O, and a uniform background cancels any charge. Its O are matched to the perfect film's by the least movement, which also names any vacant site, and a distance from the defect is from the nearest of that site and its H. r²SCAN and LAK are meta-GGAs, and HSE06 is a screened hybrid. A shift is a core electron's binding energy, as XPS sees it, less its element's mean in the perfect cell. An initial-state shift has no hole, and is that of the depth of r²SCAN's 1s level, for the metals too. A shift with the hole comes from the cost in total energy of taking an electron from one atom's O 1s, In 3d, Ga 2p or Zn 2p shell and out of the cell, while the valence electrons relax, without spin, and the atoms and the other core electrons are held. That cost less the 1s level's depth is set against its mean over eight O, or two atoms of that metal, drawn at random from the perfect cell, and the difference is added to the initial-state shift. A defect's cell is aligned with the perfect one on the levels of the half of the atoms that lie furthest from the defect. The atoms described are any hydroxyl's O, the nearest metal to any H on metal and, where electrons are trapped, the nearby metal or pair of metals whose spheres gain most s electrons in r²SCAN. Beside an H, those must also match the metals that hold the electrons in our DFT code. If that leaves no O or no metal, the most changed one is added, which is that within 4 Å whose 1s level the defect moves most, up or down. In, Ga and Zn count as bonded to O within 2.65, 2.35 and 2.5 Å, and to H within 2.45, 2.2 and 2.25, and H to O within 1.3.", "film's_making": "The film is modelled by 8 cubic, periodic and stoichiometric cells of 168 atoms, with no surface and no hydrogen of their own. A learned potential cooled each from a melt, at 10 K/ps from 1,900 to 700 K, in a swollen box that it then released, which left it less dense, with wider voids. r²SCAN relaxed the cells to zero pressure, though a cube keeps a shear stress of about 1 GPa, and aged them: it put a vacancy (neutral, and +2) or a proton at each O, or a hydride beside each metal atom, relaxed, undid that and relaxed again, and kept any form that was over 0.04 eV lower with no O–O or metal–metal bond. A wider search can still find lower ones. A sputtered or ALD film isn't made so, and its structure may differ.", "known_errors": "An initial-state shift can have the wrong sign beside a defect: in our first 450 or so defects, r²SCAN's hole added 0.4 to 1.0 eV at a hydroxyl, and took 0.3 to 1.0 eV from a metal with trapped electrons, 0.2 ± 0.1 from a hydride's metal and 0.1 ± 0.2 from an O beside a vacancy. Beside a charged defect that was alone, with no free carriers, the shifts would be roughly 0.2 eV higher for each positive charge and lower for each negative one, which can be 100% of them, and that isn't added. The few drawn atoms leave the zero of the shifts with a hole unsure by about 0.04 eV, or 8% of a shift of 0.5 eV. In five defects' cells, a cutoff of 600 eV or four k-points moved r²SCAN's shifts by at most 0.01 eV, or 2% of their mean size. Between gases, such shifts were within about 5% of those of PySCF with all electrons, though each metal had only two or three gases. No larger cell was tried, and no second code has repeated a film.", "lab_check": "Against hydroxyls' measured O 1s shifts in eight crystalline hydroxides and oxyhydroxides, r²SCAN's were 14% (0.16 eV) off on average, mostly too small, which passes our bar of 25%. LAK's and HSE06's were 12% off. In amorphous InGaZnO₄, ZnGa₂O₄ and ZnAl₂O₄, seven separations of O 1s from a metal's line, less the same in that metal's own oxide, were 92% (0.23 eV) off in r²SCAN, which misses that bar, though the sources themselves scatter by 0.1 to 0.3 eV. The shifts of metal–metal bonds in GaSe and InSe had the right sign and were 33% too small, but are too few for a test. No shift at a vacancy or a hydride was checked.", "series": "XPS shifts: added H atoms in amorphous InGaZnO₄ of low density (5.53 g/cm³)", "cell": {"name": "cell 6, site 164", "atoms_with_no_defect": "In24 Ga24 Zn24 O96", "side_Å": 13.27, "film's_density_g/cm³": 5.53}, "charge": "−1", "hydrogen_is": "a hydroxyl", "atoms_within_4_Å_of_the_defect_or_described_below,_by_their_numbers_in_this_cell,_xyz_in_Å": "H 168: 0.00 0.00 0.00; O 89: -0.21 0.49 -0.82; O 81: 0.46 -1.15 1.21; Ga 43: 0.28 -0.66 -2.50; Ga 39: 1.58 -0.09 2.23; Zn 56: -2.54 0.15 1.09; O 154: 0.95 -2.16 -1.64; In 8: 2.26 -1.82 -0.10; O 118: -1.82 2.01 1.18; In 17: 1.10 2.21 -1.67; Ga 44: -0.75 -2.58 1.33; O 116: 2.92 -0.05 0.87; O 87: 1.81 0.42 -2.51; In 7: -2.28 1.52 -1.74; O 137: -2.26 -1.54 1.85; O 112: 0.95 1.57 2.75; O 164: -1.42 -0.04 -3.01; O 113: -3.33 -0.18 -0.80; O 129: -0.83 3.02 -1.66; Zn 66: -0.85 3.65 0.11; O 130: 1.97 3.29 -0.08; In 15: -0.50 -3.67 -1.04", "about_this_form": ["Its H is bonded as at charge +1, and metals nearby trap the two further electrons. Except in Ga-rich films with no In, such forms nearly always lie over their site's form at +1 in HSE06, even with the Fermi level at the conduction edge.", "The film doesn't go back once this defect is undone, so its changes include a lasting rearrangement."], "atoms": [{"line": "O 1s of atom 89", "is": "a hydroxyl's O", "neighbours_(and_how_many_O_each_metal_has)": "Ga at 2.09 Å (5 O), In at 2.32 Å (5 O), In at 2.49 Å (6 O); H at 0.982 Å", "from_the_defect_Å": 0.98, "in_the_perfect_film": "Ga at 1.80 Å (4 O), In at 2.00 Å (5 O)", "moved_from_there_Å": 3.9, "initial-state_shift_in_r²SCAN_eV": -0.4, "of_which_the_change_from_the_perfect_film_eV": 0.68, "shift_with_the_hole_eV": {"r²SCAN": -0.04, "LAK": 0.11, "HSE06": -0.05}}, {"line": "In 3d of atom 15", "is": "a metal with a share of the trapped electrons", "neighbours": "O at 2.17, 2.18, 2.18 and 2.24 Å; nearest metal Ga at 2.62 Å", "from_the_defect_Å": 3.84, "in_the_perfect_film": "O at 2.00, 2.12, 2.13, 2.14 and 2.15 Å; nearest metal Ga at 3.13 Å", "moved_from_there_Å": 0.39, "s_electrons_gained_in_r²SCAN": 0.1, "initial-state_shift_in_r²SCAN_eV": -0.02, "of_which_the_change_from_the_perfect_film_eV": 0.5, "shift_with_the_hole_eV": {"r²SCAN": -0.38, "LAK": -0.39, "HSE06": -0.45}}, {"line": "Ga 2p of atom 44", "is": "a metal with a share of the trapped electrons", "neighbours": "O at 1.88, 1.91 and 1.93 Å; nearest metal In at 2.62 Å", "from_the_defect_Å": 3.0, "in_the_perfect_film": "O at 1.80, 1.83, 1.90 and 1.93 Å; nearest metal Ga at 2.67 Å", "moved_from_there_Å": 0.32, "s_electrons_gained_in_r²SCAN": 0.08, "initial-state_shift_in_r²SCAN_eV": 0.14, "of_which_the_change_from_the_perfect_film_eV": 0.49, "shift_with_the_hole_eV": {"r²SCAN": -0.3, "LAK": -0.31, "HSE06": -0.34}}], "other_atoms_within_4_Å": {"columns": "the atom (and its neighbours), its distance from the defect in Å, its initial-state shift in r²SCAN, and the change in that from the perfect film, in eV", "rows": ["O 81 (InGa2) 1.73 -0.26 -0.05", "Ga 43 (5 O, was 4 O) 2.60 -0.39 -0.41", "Ga 39 (4 O) 2.74 -0.20 0.04", "Zn 56 (4 O) 2.76 0.29 0.07", "O 154 (In2Ga) 2.87 -0.44 -0.41", "In 8 (5 O) 2.90 -0.06 -0.04", "O 118 (In2Zn2) 2.96 0.03 -0.05", "In 17 (5 O, was 4 O) 2.98 -0.23 -0.37", "O 116 (In2Ga) 3.05 0.10 -0.02", "O 87 (In2Ga) 3.12 -0.44 -0.62", "In 7 (6 O, was 5 O) 3.25 -0.06 -0.12", "O 137 (Ga2Zn) 3.30 -0.11 0.16", "O 112 (InGaZn2) 3.31 0.41 -0.03", "O 164 (InGaZn2) 3.33 -0.34 -0.34", "O 113 (In2Zn2) 3.43 0.14 -0.23", "O 129 (In2Zn) 3.54 -0.35 -0.43", "Zn 66 (4 O) 3.75 0.36 -0.03", "O 130 (InGaZn) 3.83 0.12 -0.18"]}, "initial-state_shifts_in_r²SCAN_of_the_cell's_95_O_other_than_a_hydroxyl's": {"mean_change_from_the_perfect_film_of_the_11_within_4_Å_eV": -0.2, "greatest_eV": {"here": 0.88, "at_the_same_sites_in_the_perfect_film": 0.86}, "number_over_+0.8_eV": {"here": 2, "at_the_same_sites_in_the_perfect_film": 1}}, "rough_addition_to_the_shifts_beside_the_defect_if_it_were_alone,_with_no_background_or_free_carriers,_as_a_point_charge_in_the_film's_calculated_static_permittivity_eV": -0.23, "mean_seconds_for_one_hole_on_16_vCPUs,_with_the_last_two_starting_from_r²SCAN's_orbitals": {"the start in PBEsol": 263, "r²SCAN": 399, "LAK": 517, "HSE06": 2506}, "run_times": ["r²SCAN ground state, with core levels and field gradients, in VASP, 2 runs (168 to 169 atoms): 692 to 847 s each on 16 vCPUs (AMD EPYC, Intel Xeon).", "single points with a core hole in r²SCAN, then LAK, then HSE06, in VASP, 3 runs (169 atoms): 3,290 to 4,289 s each on 16 vCPUs (AMD EPYC, Intel Xeon).", "LAK ground state, with core levels and field gradients, in VASP (169 atoms): 965 s on 16 vCPUs (AMD EPYC).", "HSE06 ground state, with core levels and field gradients, in VASP (169 atoms): 3,163 s on 16 vCPUs (Intel Xeon)."]}